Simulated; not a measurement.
{"formula": "RbMnRuCl6", "space_group": "P312", "property": "band gap", "method": {"name": "HSE06, without phonons or spin–orbit coupling", "program": "dft", "known_error": "In our tests on 44 magnetic insulators of 3d metals, HSE06 missed the measured gap, mostly an edge of absorption, by 0.7 eV on average, and was usually too wide."}, "notes": ["The least direct gap is taken within one spin.", "HSE06 can hold up moments and open a false gap in a compound that is really a metal, as many with one d electron or a mixed valence are.", "An atomic sphere holds only a third to three quarters of a 4d or 5d ion's spin.", "The remaining notes are on the crystal's structure and ground state.", "r²SCAN+U+rVV10 can choose the wrong magnetic order, or give one to a crystal that really has none."], "caution": "The crystal's structure or ground state is in some doubt; see the notes after the results.", "structure": {"cell": {"a": 6.338, "c": 7.273}, "sites": [["Rb", "1a", 0, 0, 0], ["Mn", "1d", "1/3", "2/3", 0.5], ["Ru", "1f", "2/3", "1/3", 0.5], ["Cl", "6l", 0.3748, 0.0188, 0.6906]], "relaxed_in": "r²SCAN+U+rVV10 (U = 1.7 eV on Mn)", "starting_structure": "a calculated one from the Alexandria database"}, "values": {"band_gap_eV": 1.94, "gap_type": "indirect, but nearly direct", "valence_top_at": "L", "conduction_bottom_at": "M", "least_direct_gap_eV": 1.97, "least_direct_gap_at": "M", "sizes_of_the_largest_moments_within_atomic_spheres_μB": {"Mn": 4.48, "Ru": 0.75}}, "ground_state": {"method": "r²SCAN+U+rVV10", "program": "dft", "energy_above_hull_meV_per_atom": 46, "band_gap_eV": 0.48, "magnetic_order": "ferrimagnetic"}, "notes_on_the_results": {"notes": ["Both edges belong to the majority spin.", "The remaining notes are on the crystal's structure and ground state.", "A distortion to a lower symmetry strains the crystal by up to 0.4% and shifts atoms by up to 0.02 Å, which is averaged out in the structure that is given.", "The ground state leaves out spin–orbit coupling, which is strong on Ru, and can change or remove the moments, and with them the order and any gap."]}, "run_times": {"this_property": ["HSE06 single point with band energies (9 atoms, 36 k-points, bands at 5 k-points, spin-polarised): 70 s on 16 vCPUs (Intel Xeon)."]}}